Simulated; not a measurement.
{"material": "amorphous SiO₂/largely crystalline HfO₂ with an oxide layer of 50% Ce and 50% In", "family": "dipole layers between amorphous silica and largely crystalline hafnia", "design": {"dopant": "Ce", "codopant": "In", "share": 50}, "added_cations_1e14_per_cm2": {"Ce": 3.63, "In": 3.63}, "method": "Learned potentials made this structure. NEP89 quenched the two films, and PET-MAD relaxed them, and then, with every mass set to 25 u, melted the middle of the stack at 5000 K, held it at 3200 K for 4.5 ps, cooled it to 1400 K in 9 ps and then to 100 K, and relaxed it. r²SCAN at 500 eV (PAW, Γ point, dipole correction) then relaxed it for up to 12 steps, towards 0.12 eV/Å. Atoms tagged 0 stayed where the potentials put them, and those tagged 2 moved as one body. The undoped stacks' and crystalline oxides' values were calculated beforehand in the DFT code, with the same PAW files. A threshold shift is the vacuum step of a blank, which is the same stack with a layer of HfO₂, less this stack's.", "check_against_measurements": "This method missed its check: for six elements, differences between mean shifts were 0.32 V off, where 0.25 was allowed and predicting no change gives 0.44. That supports a large change's direction, and not its size. The other quantities are unchecked. No measured shift was compared for Ce. No measured shift was compared for In.", "limits": "There is no silicon channel, gate metal or fixed charge, and the layer was put at the interface by hand. The potentials have no explicit long-range electrostatics. PET-MAD's energies favour large dipoles more than r²SCAN's do, so it probably exaggerates differences between layers. The slab's free faces can set its gap. The melt's height is fixed by an assumed volume for each oxide, which the added thickness mostly repeats.", "note": "This is one small glass. Its step scatters from glass to glass by 0.6 to 1.2 V, depending on the layer, so only the mean of many is a prediction. A state's shares are as the DFT code divides it among the atoms, and another division would give other shares.", "zero_of_the_shifts": "The blank only adds HfO₂ to HfO₂, which should shift nothing, yet its vacuum step lies 0.26 ± 0.05 V from that of the stack with no layer, for an unknown cause. So the zero of these shifts is unsure by about that much, and those from the blank were mostly more negative than the measured ones.", "threshold_shift_of_all_cells_V": {"mean": -0.339, "standard_error": 0.061, "cells": 121, "mean_from_the_stack_with_no_layer": -0.083}, "r2SCAN": {"vacuum_step_hafnia_less_silica_eV": -0.964, "slab_gap_eV": 1.362, "highest_filled_state_shares": {"O": 0.95, "Si": 0.0, "Hf": 0.04, "In": 0.0, "Ce": 0.0}, "lowest_empty_state_shares": {"O": 0.05, "Si": 0.0, "Hf": 0.0, "In": 0.0, "Ce": 0.95}, "threshold_shift_V": -0.561, "largest_force_left_eV_per_angstrom": 0.113, "dopants": {"Ce": {"effective_coordination_number": 4.33, "oxygen_bond_angstrom": 2.189, "share_of_its_oxygens_on_Si": 0.61, "share_of_its_oxygens_on_Hf": 0.39}, "In": {"effective_coordination_number": 5.03, "oxygen_bond_angstrom": 2.14, "share_of_its_oxygens_on_Si": 0.37, "share_of_its_oxygens_on_Hf": 0.58}}, "Si_O_Si_bridges": 40, "oxygens_on_one_Si": 16, "O_O_bonds": 0}, "structure_from_the_learned_potentials": {"cell_angstrom": [10.5, 10.5, 29.0], "elements": "O Si Si O O O Si O O O O Si O Si Si O Si Si O O O Si Si O O O O O O O O O Si O O O Si Si O O O Si O O O O Si O Si O Si O O O O Si O O Si Si O O Si Si O O Si O Si O O O Hf O O Hf O O Hf O O O Hf Hf Hf O O Hf O O Hf O O Hf O O O Hf O O O O O O Hf Hf O O O O O O O O O O O Hf Hf O O O O O O Hf Hf O O Hf O O Hf Hf Hf O O O O Hf O Hf Hf Hf O O O In O O O Ce Ce O In O Ce In O O O Ce In O O O", "tags": "1101111001111010111110111011011110010100000000110000011001111100100100001221221122211221221112221111111221112112122212211121221222112222211112211111111111111111111111", "positions_angstrom": [[1.915, 2.788, 9.438], [2.24, 8.489, 9.335], [0.545, 3.571, 8.885], [10.412, 2.32, 12.95], [10.417, 4.298, 10.14], [10.385, 8.904, 16.455], [7.09, 8.297, 14.098], [4.433, 6.752, 5.298], [5.133, 9.379, 5.794], [5.63, 7.75, 14.647], [4.857, 5.556, 9.533], [10.349, 2.556, 14.566], [9.393, 9.39, 10.681], [8.955, 9.348, 6.935], [5.465, 8.837, 11.812], [5.259, 4.156, 5.354], [0.182, 9.078, 11.645], [0.532, 6.389, 12.806], [1.381, 8.731, 10.639], [4.571, 7.537, 11.617], [10.411, 1.257, 10.373], [8.358, 6.497, 8.189], [3.064, 2.489, 10.573], [7.228, 9.783, 14.785], [4.305, 1.483, 10.031], [4.256, 7.725, 7.736], [8.365, 3.798, 11.657], [10.291, 1.114, 15.403], [6.817, 6.023, 8.112], [9.097, 3.557, 14.883], [0.141, 7.971, 12.788], [9.124, 1.096, 18.081], [4.703, 0.005, 9.398], [9.848, 2.943, 7.911], [9.446, 10.3, 8.149], [5.676, 9.68, 10.408], [4.066, 5.213, 5.732], [0.635, 1.361, 11.86], [5.896, 3.523, 7.765], [5.955, 1.586, 5.839], [10.474, 4.151, 5.622], [6.244, 3.152, 6.219], [1.408, 8.662, 7.972], [2.59, 8.597, 5.731], [10.284, 9.016, 6.01], [8.441, 7.936, 7.509], [9.183, 5.012, 10.902], [0.518, 10.395, 12.516], [6.064, 0.06, 6.453], [7.864, 3.404, 6.032], [1.165, 8.214, 6.439], [2.559, 4.74, 5.285], [1.379, 4.453, 7.788], [7.854, 1.042, 10.16], [2.204, 1.717, 11.726], [1.242, 4.994, 6.236], [0.971, 6.608, 6.268], [2.654, 6.889, 9.416], [5.002, 6.305, 15.062], [9.221, 0.252, 9.766], [6.927, 8.446, 12.485], [6.679, 3.941, 10.061], [9.262, 3.897, 6.697], [3.867, 6.323, 8.525], [3.334, 9.669, 9.294], [5.434, 0.229, 7.953], [4.122, 8.143, 6.138], [8.7, 6.168, 9.784], [6.134, 4.733, 8.826], [9.126, 5.378, 7.338], [7.634, 10.082, 6.296], [3.843, 5.244, 7.332], [7.115, 7.699, 18.551], [5.487, 7.675, 21.898], [5.486, 10.398, 21.705], [3.836, 7.522, 18.348], [8.987, 7.674, 21.897], [7.239, 5.188, 23.66], [6.033, 3.306, 15.619], [3.595, 0.997, 20.0], [8.989, 10.398, 21.706], [0.236, 2.747, 23.71], [8.987, 3.895, 23.287], [0.23, 2.416, 18.478], [7.318, 2.307, 18.342], [3.736, 5.189, 23.66], [8.985, 2.424, 21.897], [2.064, 4.911, 19.586], [3.736, 7.997, 23.712], [7.236, 2.747, 23.715], [8.907, 10.167, 19.586], [0.264, 5.794, 16.747], [5.435, 8.855, 18.018], [8.988, 9.144, 23.288], [0.237, 7.996, 23.711], [0.238, 10.439, 23.662], [7.326, 3.761, 19.858], [1.986, 10.132, 19.563], [1.857, 3.612, 17.861], [8.794, 6.566, 17.998], [0.282, 3.794, 19.914], [7.17, 8.998, 20.068], [2.143, 6.286, 18.099], [0.236, 5.189, 23.66], [1.988, 3.894, 23.286], [9.023, 5.03, 19.54], [5.58, 6.361, 18.234], [5.484, 1.176, 18.22], [7.237, 10.437, 23.662], [0.263, 1.053, 20.059], [8.271, 7.338, 14.61], [8.989, 5.148, 21.702], [3.85, 3.812, 19.498], [1.988, 10.397, 21.705], [5.488, 5.149, 21.704], [5.488, 2.424, 21.899], [7.315, 6.283, 20.089], [5.488, 3.895, 23.287], [7.236, 6.56, 22.186], [6.046, 3.771, 17.688], [7.287, 1.038, 20.02], [1.233, 3.246, 15.089], [1.988, 2.423, 21.897], [3.912, 6.558, 16.264], [3.737, 2.748, 23.713], [3.737, 1.308, 22.188], [5.396, 10.216, 19.593], [7.238, 7.996, 23.714], [1.986, 5.148, 21.704], [1.987, 9.144, 23.288], [0.237, 6.324, 19.895], [3.905, 3.691, 11.241], [0.236, 6.559, 22.186], [5.488, 9.145, 23.288], [0.236, 1.308, 22.187], [1.986, 7.675, 21.895], [3.737, 10.438, 23.663], [3.743, 6.291, 20.057], [2.149, 8.78, 17.854], [0.384, 7.518, 18.019], [4.057, 5.495, 14.002], [7.236, 1.309, 22.188], [3.736, 6.56, 22.186], [5.609, 4.851, 19.541], [4.872, 9.999, 12.824], [1.787, 5.957, 11.967], [3.689, 8.984, 19.842], [3.676, 2.259, 18.062], [0.121, 9.024, 19.463], [9.65, 5.784, 12.215], [5.99, 2.309, 13.732], [2.151, 4.973, 15.836], [6.809, 2.435, 11.477], [0.617, 5.916, 14.355], [8.671, 10.448, 16.17], [9.091, 3.641, 17.975], [9.039, 5.616, 15.564], [3.769, 5.671, 11.883], [8.199, 9.263, 17.83], [4.188, 2.748, 16.01], [6.309, 5.32, 15.359], [5.05, 0.421, 14.676], [1.433, 10.194, 16.182], [1.791, 0.966, 17.919], [7.188, 1.777, 16.267], [3.242, 10.406, 15.356]]}, "structure_after_r2SCAN": {"cell_angstrom": [10.5, 10.5, 29.0], "elements": "O Si Si O O O Si O O O O Si O Si Si O Si Si O O O Si Si O O O O O O O O O Si O O O Si Si O O O Si O O O O Si O Si O Si O O O O Si O O Si Si O O Si Si O O Si O Si O O O Hf O O Hf O O Hf O O O Hf Hf Hf O O Hf O O Hf O O Hf O O O Hf O O O O O O Hf Hf O O O O O O O O O O O Hf Hf O O O O O O Hf Hf O O Hf O O Hf Hf Hf O O O O Hf O Hf Hf Hf O O O In O O O Ce Ce O In O Ce In O O O Ce In O O O", "tags": "1101111001111010111110111011011110010100000000110000011001111100100100001221221122211221221112221111111221112112122212211121221222112222211112211111111111111111111111", "positions_angstrom": [[1.911, 2.773, 9.417], [2.246, 8.492, 9.326], [0.545, 3.571, 8.885], [10.44, 2.357, 12.788], [10.426, 4.299, 10.141], [10.464, 8.867, 16.203], [7.172, 8.29, 13.922], [4.433, 6.752, 5.298], [5.133, 9.379, 5.794], [5.715, 7.758, 14.49], [4.855, 5.564, 9.54], [10.398, 2.581, 14.396], [9.375, 9.384, 10.666], [8.955, 9.348, 6.935], [5.515, 8.838, 11.719], [5.259, 4.156, 5.354], [0.171, 9.083, 11.609], [0.55, 6.396, 12.726], [1.376, 8.751, 10.616], [4.539, 7.596, 11.558], [10.441, 1.22, 10.302], [8.358, 6.497, 8.189], [3.076, 2.471, 10.529], [7.324, 9.792, 14.558], [4.325, 1.475, 9.998], [4.256, 7.725, 7.736], [8.351, 3.781, 11.63], [10.376, 1.141, 15.224], [6.817, 6.023, 8.112], [9.133, 3.559, 14.72], [0.146, 7.965, 12.732], [9.219, 1.093, 17.824], [4.704, -0.005, 9.373], [9.848, 2.943, 7.911], [9.446, 10.3, 8.149], [5.722, 9.661, 10.314], [4.066, 5.213, 5.732], [0.667, 1.336, 11.774], [5.896, 3.523, 7.765], [5.955, 1.586, 5.839], [10.474, 4.151, 5.622], [6.244, 3.152, 6.219], [1.408, 8.662, 7.972], [2.59, 8.597, 5.731], [10.284, 9.016, 6.01], [8.441, 7.936, 7.509], [9.173, 4.995, 10.893], [0.506, 10.398, 12.487], [6.064, 0.06, 6.453], [7.864, 3.404, 6.032], [1.165, 8.214, 6.439], [2.559, 4.74, 5.285], [1.379, 4.453, 7.788], [7.868, 1.03, 10.1], [2.242, 1.644, 11.66], [1.242, 4.994, 6.236], [0.971, 6.608, 6.268], [2.656, 6.886, 9.415], [5.104, 6.296, 14.857], [9.228, 0.236, 9.737], [6.986, 8.37, 12.312], [6.688, 3.98, 10.065], [9.262, 3.897, 6.697], [3.867, 6.323, 8.525], [3.335, 9.671, 9.291], [5.434, 0.229, 7.953], [4.122, 8.143, 6.138], [8.705, 6.166, 9.785], [6.134, 4.733, 8.826], [9.126, 5.378, 7.338], [7.634, 10.082, 6.296], [3.843, 5.244, 7.332], [7.2, 7.707, 18.29], [5.586, 7.671, 21.62], [5.585, 10.394, 21.427], [3.935, 7.528, 18.097], [9.086, 7.671, 21.619], [7.338, 5.185, 23.382], [6.155, 3.302, 15.392], [3.689, 1.0, 19.709], [9.088, 10.394, 21.427], [0.335, 2.744, 23.432], [9.086, 3.892, 23.008], [0.324, 2.41, 18.195], [7.419, 2.295, 18.089], [3.835, 5.185, 23.382], [9.084, 2.42, 21.619], [2.165, 4.907, 19.322], [3.835, 7.993, 23.434], [7.335, 2.743, 23.437], [8.999, 10.16, 19.33], [0.333, 5.695, 16.638], [5.527, 8.86, 17.739], [9.087, 9.141, 23.01], [0.336, 7.993, 23.433], [0.337, 10.436, 23.384], [7.42, 3.754, 19.587], [2.078, 10.13, 19.302], [1.984, 3.599, 17.593], [8.865, 6.581, 17.717], [0.38, 3.797, 19.617], [7.262, 8.986, 19.816], [2.254, 6.288, 17.834], [0.335, 5.186, 23.382], [2.086, 3.891, 23.008], [9.116, 5.025, 19.269], [5.676, 6.358, 17.969], [5.593, 1.158, 17.948], [7.336, 10.434, 23.384], [0.369, 1.059, 19.776], [8.338, 7.347, 14.477], [9.088, 5.145, 21.424], [3.953, 3.812, 19.219], [2.087, 10.394, 21.427], [5.586, 5.145, 21.426], [5.586, 2.42, 21.621], [7.416, 6.276, 19.808], [5.586, 3.892, 23.009], [7.335, 6.556, 21.908], [6.128, 3.766, 17.423], [7.389, 1.034, 19.747], [1.283, 3.282, 14.88], [2.086, 2.42, 21.619], [4.005, 6.554, 16.041], [3.836, 2.744, 23.434], [3.836, 1.305, 21.91], [5.496, 10.205, 19.327], [7.336, 7.993, 23.436], [2.085, 5.145, 21.425], [2.086, 9.141, 23.009], [0.331, 6.328, 19.622], [3.897, 3.672, 11.2], [0.335, 6.555, 21.907], [5.587, 9.142, 23.01], [0.334, 1.305, 21.909], [2.085, 7.672, 21.617], [3.836, 10.435, 23.385], [3.838, 6.284, 19.784], [2.235, 8.773, 17.603], [0.483, 7.515, 17.788], [4.174, 5.458, 13.812], [7.335, 1.306, 21.91], [3.835, 6.556, 21.908], [5.707, 4.854, 19.28], [5.036, 10.042, 12.736], [1.799, 5.94, 11.897], [3.791, 8.988, 19.577], [3.772, 2.235, 17.805], [0.211, 9.024, 19.201], [9.654, 5.752, 12.221], [6.075, 2.291, 13.55], [2.209, 5.008, 15.654], [6.785, 2.39, 11.409], [0.678, 5.974, 14.289], [8.777, 10.425, 15.93], [9.167, 3.642, 17.706], [9.105, 5.616, 15.424], [3.786, 5.69, 11.723], [8.269, 9.279, 17.58], [4.358, 2.566, 15.734], [6.419, 5.326, 15.144], [5.144, 0.407, 14.633], [1.495, 10.177, 15.928], [1.88, 0.956, 17.641], [7.292, 1.764, 16.008], [3.312, 10.31, 15.122]]}, "run_times": ["melt and quench of 2 cells with the learned potential PET-MAD, 64 runs (166 atoms): 2,064 to 6,425 s each on 4 vCPUs (AMD EPYC, Intel Xeon).", "r²SCAN relaxation, 127 runs (166 atoms): 439 to 4,465 s each on 16 vCPUs (AMD EPYC, Intel Xeon).", "HSE06 single point, 4 runs (166 atoms): 802 to 1,595 s each on 16 vCPUs (AMD EPYC, Intel Xeon).", "r²SCAN relaxation, with no result as it passed its time limit: 21,604 s on 16 vCPUs (AMD EPYC)."]}